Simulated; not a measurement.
{"formula": "HoRh", "space_group": "Pm-3m", "property": "an error bar on a formation energy", "method": {"name": "BEEF-vdW's ensemble, starting from the crystal as relaxed in r²SCAN", "program": "VASP 6.6.1", "settings": {"compare": "elements"}, "run_in": "BEEF-vdW", "as_run": ["Energies in BEEF-vdW, by VASP. Each spread is one standard deviation over its ensemble of functionals, with the structures and densities held.", "The crystal was relaxed again in BEEF-vdW, without spin, as its ground state had no moments, and its volume grew by 3.8%."], "by_quantity": ["formation energy: BEEF-vdW, with its ensemble's spread"], "in_general": "The crystal, its elements and competing phases are relaxed in BEEF-vdW, a trained functional with an ensemble of variants (Wellendorff et al., 2012). Of our 124 nonmagnetic compounds, 65% had a measured enthalpy within one spread. BEEF-vdW's formation enthalpies were 0.18 eV per atom too shallow for insulators, 0.12 for carbides, nitrides and borides, and about right for intermetallics. The spread misses errors that all variants share, as in NiO. VASP gives the energies, their parts, forces and stresses, and ASE makes the ensemble's members from the parts. Our own scripts step the structures to their minima, take differences between phases, and work out the members' spread and shares.", "caveats": ["Our PAW files hold the 4f electrons of Ho in the core, as those of a trivalent ion, so its 4f moments and levels are left out unless a method treats that shell by name."]}, "notes": ["Energies in BEEF-vdW, by VASP. Each spread is one standard deviation over its ensemble of functionals, with the structures and densities held.", "It wasn't set against any competing phase."], "values": {"formation_energy_in_BEEF-vdW_in_eV_per_atom": -0.936, "spread_of_the_formation_energy_over_BEEF-vdW's_ensemble_in_eV_per_atom": 0.132}, "structure": {"cell": {"a": 3.38}, "sites": [["Ho", "1a", 0, 0, 0], ["Rh", "1b", 0.5, 0.5, 0.5]], "relaxed_in": "r²SCAN", "starting_structure": "a measured one from the Crystallography Open Database"}, "notes_on_the_results": {"notes": ["The crystal was relaxed again in BEEF-vdW, without spin, as its ground state had no moments, and its volume grew by 3.8%.", "Formation energy: −0.936 eV per atom, with a spread of 0.132, from hcp Ho (space group P6_3/mmc) and fcc Rh (space group Fm-3m)."], "on_the_method": {"uncertainty_of_the_calculation": {"formation energy": "0.13 eV per atom"}}}, "run_times": {"this_calculation": ["VASP, BEEF-vdW single point (2 atoms, 128 k-points, light settings): 9 s on 16 vCPUs (Intel Xeon).", "The learned potential PET-OMat, finite-difference Hessian to precondition DFT's relaxation, 2 runs (2 atoms): 9 to 10 s each on 4 vCPUs (AMD EPYC).", "VASP, BEEF-vdW relaxation, 2 runs (2 atoms, 3 steps): 27 s (1,372 k-points) and 39 s (2,916 k-points) on 16 vCPUs (Intel Xeon).", "VASP, BEEF-vdW single point with its error ensemble, 3 runs: from 16 s (2 atoms, 2,916 k-points) to 28 s (1 atom, 20×20×20 k-mesh) on 16 vCPUs, summing to 65 s.", "Together these used 39 vCPU-minutes."]}}